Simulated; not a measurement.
{"formula": "HfMn3Pd12", "space_group": "P4/mmm", "property": "magnetic ground state among collinear orders", "method": {"name": "r²SCAN", "program": "dft", "known_error": "On metals of V to Ni other than oxides and halides in our tests, it told rightly whether a magnet has a net moment or is an antiferromagnet in 82 of 96, made strong magnets' net moments 14% too large on average, and gave moments to 13 of 22 that have no magnetic order. Its competing phases and elements may have used any of our builds. Put on one zero, their energies agreed within 0.13 meV per atom in nine of ten, but about one magnetic run in fifty ended in another state."}, "notes": ["The moments are spins alone, and a site's is that within a sphere whose radius is about 0.4 of its atom's shortest bond.", "A label such as Mn1 counts that element's sites, in the structure's order.", "The values with spin–orbit coupling rest on a further run, with no atom moved and the spins started along c. All the others leave it out.", "Plain r²SCAN's moments in the antiferromagnetic metals that we tested were about right where the measured ones are large, but 1 to 2 μB too high where those are about 2 μB or less. Plain r²SCAN also gives moments, small or large, to many metals that have no magnetic order."], "caution": "Some of these results are doubtful; see the notes after them.", "structure": {"cell": {"a": 3.933, "c": 15.633}, "sites": [["Hf", "1a", 0, 0, 0], ["Mn", "1b", 0, 0, 0.5], ["Mn", "2g", 0, 0, 0.254], ["Pd", "1c", 0.5, 0.5, 0], ["Pd", "1d", 0.5, 0.5, 0.5], ["Pd", "2h", 0.5, 0.5, 0.252], ["Pd", "4i", 0, 0.5, 0.1271], ["Pd", "4i", 0, 0.5, 0.3767]], "relaxed_in": "r²SCAN", "starting_structure": "a calculated one from the Alexandria database"}, "values": {"magnetic_order": "antiferromagnetic", "kind_of_order_is_decided_in_this_method": false, "net_moment_μB_per_formula_unit": 0.0, "site_moments_μB": {"Mn1": [4.17, -4.17], "Mn2": [4.21, -4.21], "Pd2": [0.3, -0.3], "Pd3": [0.16, -0.16], "Pd4": [0.07, -0.07], "Pd5": [0.25, -0.25]}, "with_spin_orbit": {"sizes_of_spin_moments_μB": {"Mn": 4.19, "Pd": {"from": 0.0, "to": 0.31}}}, "without_it_on_the_same_k_points": {"sizes_of_spin_moments_μB": {"Mn": 4.19, "Pd": {"from": 0.0, "to": 0.31}}}, "list_of_orders": [{"order": "the ground state's order (spins opposed in none of the Mn1–Mn2 pairs at 3.85 Å, none of the Mn1–Mn1 pairs at 3.93 Å and all of the Mn2–Mn2 pairs at 7.96 Å)", "energy_meV_per_magnetic_atom": -1.5}, {"order": "parallel spins", "energy_meV_per_magnetic_atom": 0}, {"order": "spins opposed in none of the Mn1–Mn2 pairs at 3.85 Å, 1/4 of the Mn1–Mn1 pairs at 3.93 Å and none of the Mn2–Mn2 pairs at 7.96 Å", "energy_meV_per_magnetic_atom": 10.5}, {"order": "spins opposed in all of the Mn1–Mn2 pairs at 3.85 Å, none of the Mn1–Mn1 pairs at 3.93 Å and all of the Mn2–Mn2 pairs at 7.96 Å", "energy_meV_per_magnetic_atom": 40}]}, "ground_state": {"method": "r²SCAN", "program": "dft", "energy_above_hull_meV_per_atom": 5}, "notes_on_the_results": {"notes": ["By their coarse meshes of k-points, the list's energies can be several meV off.", "The magnetic order is undecided, since the lowest states are too close to rank with confidence. One of them has a net moment of 14.5 μB per formula unit, and the values are for another. Spins are parallel out to 7.87 Å, and opposed in all of the Mn2–Mn2 pairs at 7.94 Å and in none at 8.64 Å. The spins form (001) layers 3.9 to 7.9 Å apart, three up and three down.", "This is the lowest state found from 15 collinear starts. The list's distances and energies, per Mn, are from rougher runs with fewer k-points, on the structure relaxed from parallel spins. With the two compared states relaxed and with the full k-points, this state lies 3.1 meV per Mn below parallel spins. The list leaves out further states, from +13.0 up."]}}